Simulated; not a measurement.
{"material": "amorphous SiO₂/largely crystalline HfO₂ with an oxide layer of 75% Al and 25% P", "family": "dipole layers between amorphous silica and largely crystalline hafnia", "design": {"dopant": "Al", "codopant": "P", "share": 25}, "added_cations_1e14_per_cm2": {"Al": 5.44, "P": 1.81}, "method": "Learned potentials made this structure. NEP89 quenched the two films, and PET-MAD relaxed them, and then, with every mass set to 25 u, melted the middle of the stack at 5000 K, held it at 3200 K for 4.5 ps, cooled it to 1400 K in 9 ps and then to 100 K, and relaxed it. r²SCAN at 500 eV (PAW, Γ point, dipole correction) then relaxed it for up to 12 steps, towards 0.12 eV/Å. Atoms tagged 0 stayed where the potentials put them, and those tagged 2 moved as one body. The undoped stacks' and crystalline oxides' values were calculated beforehand in the DFT code, with the same PAW files. A threshold shift is the vacuum step of a blank, which is the same stack with a layer of HfO₂, less this stack's. In trials with P alone, no chain of bonds joined the silica to the hafnia in 3 of 16 cells. The shift of such a cell is that of two separate faces with the oxide between them, and not of a bonded gate stack.", "check_against_measurements": "This method missed its check: for six elements, differences between mean shifts were 0.32 V off, where 0.25 was allowed and predicting no change gives 0.44. That supports a large change's direction, and not its size. The other quantities are unchecked. Measured with Al alone, in other stacks: +40 mV for each 10¹⁴/cm² (Suarez-Segovia et al., IEEE Electron Device Letters), and +0.12 V for 0.56 nm of its oxide (Zheng et al., IEEE Transactions on Electron Devices, 2022). No measured shift was compared for P.", "limits": "There is no silicon channel, gate metal or fixed charge, and the layer was put at the interface by hand. The potentials have no explicit long-range electrostatics. PET-MAD's energies favour large dipoles more than r²SCAN's do, so it probably exaggerates differences between layers. The slab's free faces can set its gap. The melt's height is fixed by an assumed volume for each oxide, which the added thickness mostly repeats.", "note": "This is one small glass. Its step scatters from glass to glass by 0.6 to 1.2 V, depending on the layer, so only the mean of many is a prediction. A state's shares are as the DFT code divides it among the atoms, and another division would give other shares.", "zero_of_the_shifts": "The blank only adds HfO₂ to HfO₂, which should shift nothing, yet its vacuum step lies 0.26 ± 0.05 V from that of the stack with no layer, for an unknown cause. So the zero of these shifts is unsure by about that much, and those from the blank were mostly more negative than the measured ones.", "threshold_shift_of_all_cells_V": {"mean": 0.041, "standard_error": 0.094, "cells": 127, "mean_from_the_stack_with_no_layer": 0.302}, "r2SCAN": {"vacuum_step_hafnia_less_silica_eV": -1.697, "slab_gap_eV": 4.186, "highest_filled_state_shares": {"Si": 0.0, "O": 0.95, "Hf": 0.05, "Al": 0.0, "P": 0.0}, "lowest_empty_state_shares": {"Si": 0.0, "O": 0.39, "Hf": 0.6, "Al": 0.0, "P": 0.0}, "threshold_shift_V": 0.091, "largest_force_left_eV_per_angstrom": 0.105, "dopants": {"Al": {"effective_coordination_number": 4.21, "oxygen_bond_angstrom": 1.797, "share_of_its_oxygens_on_Si": 0.48, "share_of_its_oxygens_on_Hf": 0.48}, "P": {"effective_coordination_number": 3.96, "oxygen_bond_angstrom": 1.534, "share_of_its_oxygens_on_Si": 0.25, "share_of_its_oxygens_on_Hf": 0.38}}, "Si_O_Si_bridges": 38, "oxygens_on_one_Si": 21, "O_O_bonds": 0}, "structure_from_the_learned_potentials": {"cell_angstrom": [10.5, 10.5, 29.0], "elements": "Si Si O O Si O O Si O Si Si Si O O O O Si Si O O O O Si O O O O O Si O Si O O O O O Si O Si O Si O O O O O O O O O Si O Si Si Si Si O Si O O O O O Si Si O O O O O O Si O Hf O Hf O O O O O O O O O Hf O Hf Hf O O O O O O Hf Hf O Hf Hf O O O O O O Hf Hf O Hf Hf Hf O O Hf O Hf O O Hf O Hf O O Hf Hf O Hf O O O O O O Hf O O O O Hf O Hf O O O O Al Al O O O P O O Al Al O O O O O Al P O O Al", "tags": "0110000100011010001011010101101001010110101110000001011100011110110101012221211111212112122112121111211222211121222122222222121122211122112211111111111111111111111111", "positions_angstrom": [[4.136, 7.156, 6.296], [9.226, 4.613, 14.058], [7.704, 3.306, 11.362], [8.192, 3.64, 8.615], [0.783, 10.255, 5.948], [3.46, 0.611, 8.98], [5.888, 6.121, 8.515], [2.73, 6.673, 10.722], [10.328, 5.417, 7.893], [1.398, 2.364, 6.442], [1.23, 7.497, 5.868], [9.947, 8.23, 15.241], [10.233, 3.639, 13.264], [1.045, 3.868, 6.018], [2.92, 2.771, 10.127], [9.166, 0.664, 8.814], [3.33, 0.616, 7.373], [4.938, 7.411, 8.912], [6.034, 7.524, 13.924], [4.761, 0.127, 6.834], [5.827, 3.912, 13.402], [8.704, 8.386, 14.27], [5.347, 4.935, 7.493], [3.355, 0.647, 11.59], [4.253, 4.158, 8.402], [6.3, 5.952, 15.864], [7.31, 9.97, 7.049], [1.439, 6.722, 9.762], [8.981, 6.926, 10.782], [4.71, 5.647, 6.177], [8.701, 3.798, 10.158], [0.608, 2.029, 7.823], [0.932, 1.259, 5.313], [1.086, 0.827, 10.115], [3.703, 7.352, 7.855], [3.08, 5.12, 10.791], [5.804, 9.42, 7.118], [5.353, 4.07, 10.726], [2.868, 5.76, 20.142], [8.168, 1.87, 6.668], [10.435, 1.587, 9.241], [9.794, 10.191, 6.545], [8.414, 5.774, 13.373], [5.614, 1.788, 11.781], [2.287, 7.21, 12.184], [0.265, 6.257, 5.424], [1.03, 7.616, 7.497], [5.348, 8.243, 6.05], [2.071, 10.156, 6.967], [5.714, 8.797, 8.621], [7.937, 3.423, 7.041], [9.998, 2.825, 10.176], [8.584, 0.428, 7.292], [2.646, 1.203, 10.207], [3.921, 4.017, 9.986], [0.883, 7.864, 12.662], [6.418, 3.913, 6.864], [10.377, 4.962, 6.331], [2.784, 7.264, 5.44], [4.136, 7.411, 10.32], [10.194, 7.307, 11.785], [9.034, 5.323, 10.509], [8.143, 3.749, 14.959], [0.256, 6.779, 8.662], [6.192, 3.362, 11.907], [7.667, 7.512, 11.48], [2.973, 2.084, 6.744], [9.457, 7.499, 9.315], [0.846, 8.879, 5.097], [0.956, 9.445, 12.779], [8.918, 4.305, 6.086], [5.819, 3.427, 18.908], [3.582, 0.255, 23.839], [10.201, 7.253, 22.375], [6.068, 2.004, 22.075], [8.653, 5.295, 19.792], [6.065, 5.503, 22.082], [2.173, 7.243, 20.491], [0.206, 2.5, 15.834], [2.4, 4.084, 20.328], [4.336, 6.311, 19.583], [4.515, 0.098, 20.204], [0.816, 9.001, 22.083], [9.948, 4.846, 18.113], [0.814, 5.504, 22.088], [2.794, 9.116, 19.967], [4.394, 3.029, 15.427], [2.288, 2.004, 23.467], [6.231, 3.847, 15.817], [8.83, 3.752, 23.844], [8.791, 2.009, 21.88], [9.707, 7.533, 16.674], [2.093, 0.496, 19.9], [3.544, 2.01, 21.883], [1.8, 5.608, 18.734], [10.201, 3.753, 22.372], [3.335, 2.2, 19.815], [1.831, 6.91, 16.468], [9.293, 3.424, 16.712], [8.602, 1.751, 19.803], [6.066, 9.002, 22.08], [0.375, 9.546, 15.506], [10.048, 3.688, 20.281], [3.542, 9.001, 21.886], [3.579, 3.753, 23.842], [8.788, 5.502, 21.887], [2.287, 5.502, 23.472], [3.724, 1.026, 15.595], [4.628, 0.754, 13.755], [0.78, 0.708, 18.365], [2.287, 9.002, 23.47], [2.692, 8.756, 16.654], [8.83, 0.256, 23.834], [8.828, 7.253, 23.845], [7.536, 9.002, 23.468], [9.886, 6.907, 19.948], [10.204, 0.254, 22.367], [6.389, 3.752, 23.893], [3.539, 5.502, 21.885], [7.538, 2.004, 23.464], [3.579, 7.252, 23.84], [4.954, 0.254, 22.369], [6.391, 0.255, 23.893], [1.139, 3.752, 23.899], [5.625, 10.308, 18.468], [7.536, 5.502, 23.47], [1.22, 8.922, 18.358], [5.581, 6.784, 18.064], [1.141, 0.254, 23.893], [1.138, 7.255, 23.903], [6.388, 7.254, 23.896], [9.624, 1.894, 18.069], [7.307, 2.832, 17.045], [4.9, 3.651, 20.267], [4.95, 3.753, 22.368], [8.79, 8.999, 21.885], [1.682, 2.556, 18.526], [10.161, 5.096, 15.381], [0.816, 2.005, 22.08], [4.951, 7.251, 22.369], [2.375, 0.371, 17.046], [0.389, 7.045, 18.223], [7.2, 0.585, 19.312], [7.226, 6.138, 18.875], [6.395, 8.527, 18.288], [2.124, 4.387, 14.483], [0.973, 2.942, 14.328], [0.946, 4.057, 19.163], [0.607, 7.26, 14.223], [10.087, 0.424, 20.121], [1.885, 1.426, 14.219], [5.275, 6.77, 14.994], [3.856, 8.769, 18.329], [3.55, 2.845, 12.742], [3.891, 4.075, 14.005], [1.279, 5.82, 15.165], [4.246, 5.802, 14.404], [2.969, 9.614, 14.891], [5.473, 4.516, 17.73], [7.358, 3.508, 19.558], [4.921, 2.079, 18.474], [7.706, 7.364, 13.244], [4.27, 1.505, 12.514], [5.14, 0.182, 16.559], [4.581, 7.592, 16.115], [1.426, 10.244, 14.231]]}, "structure_after_r2SCAN": {"cell_angstrom": [10.5, 10.5, 29.0], "elements": "Si Si O O Si O O Si O Si Si Si O O O O Si Si O O O O Si O O O O O Si O Si O O O O O Si O Si O Si O O O O O O O O O Si O Si Si Si Si O Si O O O O O Si Si O O O O O O Si O Hf O Hf O O O O O O O O O Hf O Hf Hf O O O O O O Hf Hf O Hf Hf O O O O O O Hf Hf O Hf Hf Hf O O Hf O Hf O O Hf O Hf O O Hf Hf O Hf O O O O O O Hf O O O O Hf O Hf O O O O Al Al O O O P O O Al Al O O O O O Al P O O Al", "tags": "0110000100011010001011010101101001010110101110000001011100011110110101012221211111212112122112121111211222211121222122222222121122211122112211111111111111111111111111", "positions_angstrom": [[4.136, 7.156, 6.296], [9.368, 4.184, 14.137], [7.701, 3.058, 11.297], [8.192, 3.64, 8.615], [0.783, 10.255, 5.948], [3.46, 0.611, 8.98], [5.888, 6.121, 8.515], [2.756, 6.616, 10.714], [10.328, 5.417, 7.893], [1.398, 2.364, 6.442], [1.23, 7.497, 5.868], [10.115, 7.763, 15.45], [10.378, 3.232, 13.313], [1.045, 3.868, 6.018], [2.914, 2.699, 10.194], [9.166, 0.664, 8.814], [3.33, 0.616, 7.373], [4.938, 7.411, 8.912], [6.193, 7.051, 14.034], [4.761, 0.127, 6.834], [5.917, 3.492, 13.434], [8.834, 7.937, 14.537], [5.347, 4.935, 7.493], [3.323, 0.415, 11.54], [4.253, 4.158, 8.402], [6.417, 5.429, 15.951], [7.31, 9.97, 7.049], [1.468, 6.701, 9.75], [9.044, 6.778, 10.884], [4.71, 5.647, 6.177], [8.692, 3.689, 10.158], [0.608, 2.029, 7.823], [0.932, 1.259, 5.313], [1.076, 0.75, 10.099], [3.703, 7.352, 7.855], [3.124, 5.07, 10.751], [5.804, 9.42, 7.118], [5.34, 3.861, 10.771], [3.129, 5.096, 20.174], [8.168, 1.87, 6.668], [10.453, 1.555, 9.234], [9.794, 10.191, 6.545], [8.565, 5.374, 13.482], [5.61, 1.502, 11.706], [2.367, 7.066, 12.222], [0.265, 6.257, 5.424], [1.03, 7.616, 7.497], [5.348, 8.243, 6.05], [2.071, 10.156, 6.967], [5.714, 8.797, 8.621], [7.937, 3.423, 7.041], [10.038, 2.796, 10.164], [8.584, 0.428, 7.292], [2.632, 1.129, 10.222], [3.932, 3.93, 9.986], [0.941, 7.557, 12.799], [6.418, 3.913, 6.864], [10.377, 4.962, 6.331], [2.784, 7.264, 5.44], [4.14, 7.397, 10.319], [10.297, 6.957, 11.895], [8.961, 5.201, 10.555], [8.285, 3.3, 15.018], [0.256, 6.779, 8.662], [6.204, 3.067, 11.883], [7.796, 7.358, 11.689], [2.973, 2.084, 6.744], [9.486, 7.431, 9.434], [0.846, 8.879, 5.097], [0.873, 9.128, 13.002], [8.918, 4.305, 6.086], [6.063, 2.767, 18.914], [3.836, -0.443, 23.872], [10.456, 6.555, 22.408], [6.322, 1.306, 22.108], [8.9, 4.644, 19.834], [6.32, 4.805, 22.115], [2.389, 6.567, 20.491], [0.242, 1.93, 15.764], [2.661, 3.421, 20.353], [4.608, 5.709, 19.683], [4.767, -0.569, 20.23], [1.071, 8.303, 22.116], [10.186, 4.211, 18.17], [1.069, 4.806, 22.121], [3.046, 8.477, 20.016], [4.553, 2.504, 15.465], [2.543, 1.306, 23.5], [6.39, 3.305, 15.854], [9.085, 3.054, 23.877], [9.046, 1.311, 21.912], [9.954, 6.989, 16.853], [2.33, -0.155, 19.952], [3.798, 1.312, 21.916], [2.078, 4.93, 18.741], [10.456, 3.055, 22.405], [3.569, 1.529, 19.84], [2.039, 6.376, 16.541], [9.436, 2.83, 16.765], [8.833, 1.086, 19.831], [6.321, 8.304, 22.113], [0.53, 9.09, 15.753], [10.305, 3.018, 20.318], [3.797, 8.303, 21.919], [3.834, 3.055, 23.874], [9.043, 4.804, 21.92], [2.542, 4.804, 23.505], [3.932, 0.482, 15.598], [4.694, 0.324, 13.662], [0.993, 0.055, 18.408], [2.542, 8.304, 23.503], [2.935, 8.214, 16.692], [9.085, -0.442, 23.867], [9.083, 6.555, 23.878], [7.791, 8.304, 23.501], [10.148, 6.235, 20.04], [10.459, -0.444, 22.4], [6.644, 3.054, 23.926], [3.793, 4.804, 21.918], [7.793, 1.306, 23.497], [3.833, 6.554, 23.873], [5.209, -0.444, 22.402], [6.646, -0.443, 23.926], [1.393, 3.054, 23.932], [5.847, 9.662, 18.441], [7.791, 4.804, 23.503], [1.488, 8.319, 18.446], [5.836, 6.174, 18.118], [1.396, -0.444, 23.926], [1.393, 6.557, 23.936], [6.643, 6.556, 23.929], [9.832, 1.255, 18.086], [7.444, 2.217, 17.04], [5.171, 2.963, 20.299], [5.205, 3.055, 22.401], [9.045, 8.301, 21.918], [1.9, 1.895, 18.57], [10.306, 4.616, 15.471], [1.071, 1.307, 22.113], [5.206, 6.553, 22.402], [2.624, -0.194, 17.107], [0.689, 6.433, 18.342], [7.406, -0.039, 19.321], [7.456, 5.527, 18.976], [6.671, 7.913, 18.231], [2.256, 3.922, 14.605], [1.117, 2.493, 14.358], [1.193, 3.402, 19.191], [0.746, 6.854, 14.346], [10.31, -0.247, 20.145], [2.064, 0.985, 14.344], [5.422, 6.275, 15.064], [4.11, 8.165, 18.379], [3.593, 2.491, 12.81], [4.017, 3.624, 14.104], [1.405, 5.358, 15.241], [4.374, 5.347, 14.457], [3.074, 9.111, 14.917], [5.692, 3.915, 17.793], [7.616, 2.855, 19.541], [5.136, 1.438, 18.471], [7.878, 6.983, 13.411], [4.304, 1.168, 12.486], [5.317, -0.458, 16.528], [4.738, 7.099, 16.171], [1.504, 9.839, 14.43]]}, "run_times": ["melt and quench of 2 cells with the learned potential PET-MAD, 64 runs (166 atoms): 2,057 to 5,194 s each on 4 vCPUs (AMD EPYC, Intel Xeon).", "r²SCAN relaxation, 127 runs (166 atoms): 99 to 726 s each on 16 vCPUs (AMD EPYC, Intel Xeon).", "HSE06 single point, 4 runs (166 atoms): 439 to 823 s each on 16 vCPUs (AMD EPYC, Intel Xeon)."]}